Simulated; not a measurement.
{"formula": "RbLi6(BO3)2F", "space_group": "Pnma", "property": "phonon spectrum", "method": {"name": "harmonic phonons by finite displacements in r²SCAN", "program": "The DFT code for the forces and phonopy 4.13 for the interpolation, with our own scripts for the force constants and sums", "known_error": "In our tests of r²SCAN on insulators without moments, the highest optical frequency at Γ, without any longitudinal shift, was typically 1.3% from the measured one (91 crystals) and the entropy at 298 K 1.2% (62), with nine in ten within about 6 and 4%, but one soft polar mode was 30% too low."}, "notes": ["The force constants are from frozen waves at 8 distinct wavevectors, on a superlattice that is at least 10 Å across.", "The LO–TO splitting is from Born charges and ε∞ found by perturbation theory with r²SCAN.", "The optical frequencies at Γ are without the shift of the longitudinal modes.", "The sums over the modes are given whether or not the crystal survives to each temperature, and leave out anharmonicity and thermal expansion.", "An instability between the calculated wavevectors could be missed, as could a weak one to a uniform strain.", "The Debye temperature is that of a Debye spectrum with the same mean frequency, and can lie far from the usual one, which rests on the sound waves.", "The dispersion's lines are in the reciprocal axes of the conventional cell, and run from Γ up to the wave that doubles the primitive cell. A point with * is interpolated, which is least sure for the lowest branches, and can make a real mode imaginary. At ζ = 0 the longitudinal modes have their shift for that direction. Only the lowest and the highest modes are listed, and … stands for the rest.", "Wavevectors q are in the reciprocal axes of the conventional cell.", "The remaining notes are on the crystal's structure and ground state.", "The gap in r²SCAN is typically 20 to 30% too narrow, by our tests."], "values": {"has_imaginary_modes": false, "highest_frequency_cm-1": 1396, "optical_frequencies_at_gamma_cm-1": [46, 48, 49, 53, 54, 60, 66, 69, 71, 73, 74, 77, 89, 91, 97, 99, 109, 109, 113, 114, 125, 127, 128, 136, 136, 139, 142, 151, 171, 174, 180, 181, 181, 191, 192, 201, 204, 209, 211, 211, 212, 212, 213, 219, 225, 230, 231, 238, 238, 239, 241, 245, 247, 258, 259, 262, 262, 266, 271, 279, 279, 282, 284, 285, 294, 304, 305, 309, 313, 315, 320, 323, 323, 336, 336, 343, 353, 353, 355, 356, 357, 358, 363, 368, 368, 369, 369, 375, 377, 377, 379, 407, 409, 422, 423, 425, 429, 429, 431, 439, 443, 449, 449, 453, 456, 465, 466, 469, 471, 476, 476, 491, 508, 508, 510, 519, 522, 523, 531, 531, 535, 536, 540, 543, 545, 551, 561, 566, 567, 568, 572, 579, 586, 595, 598, 603, 604, 612, 615, 616, 617, 620, 624, 628, 640, 642, 643, 645, 647, 650, 651, 659, 660, 664, 664, 666, 667, 750, 753, 757, 779, 780, 782, 782, 787, 935, 936, 936, 937, 940, 940, 942, 943, 1194, 1194, 1206, 1206, 1207, 1209, 1249, 1252, 1298, 1298, 1299, 1304, 1330, 1342, 1374, 1387], "highest_longitudinal_frequency_at_gamma_cm-1": 1396, "frequencies_at_zone_boundary_cm-1": {"q = (0, 1/2, 0)": [25, 25, 28, 28, 53, 53, 57, 57, 62, 62, 70, 70, 72, 72, 74, 74, 98, 98, 111, 111, 115, 115, 117, 117, 131, 131, 134, 134, 140, 140, 161, 161, 172, 172, 186, 186, 187, 187, 207, 207, 208, 208, 212, 212, 220, 220, 228, 228, 229, 229, 232, 232, 243, 243, 243, 243, 248, 248, 261, 261, 272, 272, 281, 281, 284, 284, 300, 300, 300, 300, 306, 306, 318, 318, 323, 323, 336, 336, 349, 349, 356, 356, 356, 356, 360, 360, 368, 368, 369, 369, 377, 377, 378, 378, 408, 408, 424, 424, 424, 424, 435, 435, 442, 442, 449, 449, 454, 454, 466, 466, 470, 470, 476, 476, 508, 508, 514, 514, 522, 522, 531, 531, 535, 535, 541, 541, 548, 548, 561, 561, 566, 566, 576, 576, 577, 577, 598, 598, 602, 602, 616, 616, 617, 617, 623, 623, 641, 641, 643, 643, 646, 646, 650, 650, 661, 661, 666, 666, 666, 666, 752, 752, 780, 780, 782, 782, 787, 787, 935, 935, 937, 937, 940, 940, 943, 943, 1194, 1194, 1207, 1207, 1207, 1207, 1251, 1251, 1299, 1299, 1304, 1304, 1335, 1335, 1382, 1382], "q = (1/2, 0, 0)": [50, 50, 51, 51, 52, 52, 64, 64, 66, 66, 74, 74, 87, 87, 103, 103, 110, 110, 117, 117, 125, 125, 125, 125, 143, 143, 148, 148, 164, 164, 166, 166, 172, 172, 176, 176, 185, 185, 186, 186, 200, 200, 215, 215, 217, 217, 222, 222, 227, 227, 232, 232, 235, 235, 241, 241, 252, 252, 255, 255, 261, 261, 277, 277, 279, 279, 283, 283, 299, 299, 312, 312, 322, 322, 330, 330, 336, 336, 337, 337, 343, 343, 348, 348, 369, 369, 370, 370, 379, 379, 381, 381, 399, 399, 404, 404, 419, 419, 430, 430, 433, 433, 444, 444, 452, 452, 457, 457, 464, 464, 465, 465, 481, 481, 488, 488, 515, 515, 518, 518, 545, 545, 546, 546, 548, 548, 562, 562, 566, 566, 567, 567, 575, 575, 579, 579, 592, 592, 603, 603, 608, 608, 613, 613, 637, 637, 638, 638, 643, 643, 649, 649, 657, 657, 660, 660, 663, 663, 664, 664, 752, 752, 763, 763, 780, 780, 782, 782, 935, 935, 936, 936, 940, 940, 942, 942, 1200, 1200, 1201, 1201, 1230, 1230, 1234, 1234, 1313, 1313, 1327, 1327, 1358, 1358, 1393, 1393], "q = (0, 0, 1/2)": [51, 51, 56, 56, 65, 65, 69, 69, 71, 71, 71, 71, 82, 82, 91, 91, 112, 112, 123, 123, 128, 128, 146, 146, 148, 148, 157, 157, 167, 167, 185, 185, 187, 187, 193, 193, 195, 195, 201, 201, 211, 211, 212, 212, 222, 222, 226, 226, 229, 229, 243, 243, 247, 247, 258, 258, 267, 267, 272, 272, 281, 281, 286, 286, 287, 287, 303, 303, 304, 304, 304, 304, 313, 313, 321, 321, 339, 339, 342, 342, 347, 347, 347, 347, 369, 369, 372, 372, 385, 385, 388, 388, 397, 397, 398, 398, 407, 407, 410, 410, 413, 413, 415, 415, 449, 449, 450, 450, 461, 461, 462, 462, 482, 482, 484, 484, 507, 507, 512, 512, 516, 516, 519, 519, 528, 528, 537, 537, 560, 560, 566, 566, 574, 574, 578, 578, 586, 586, 603, 603, 606, 606, 612, 612, 628, 628, 629, 629, 652, 652, 652, 652, 654, 654, 658, 658, 668, 668, 670, 670, 750, 750, 755, 755, 777, 777, 778, 778, 941, 941, 942, 942, 949, 949, 951, 951, 1219, 1219, 1222, 1222, 1275, 1275, 1282, 1282, 1314, 1314, 1320, 1320, 1350, 1350, 1357, 1357], "q = (1/2, 1/2, 0)": [51, 51, 51, 51, 62, 62, 62, 62, 69, 69, 69, 69, 95, 95, 95, 95, 110, 110, 110, 110, 125, 125, 125, 125, 145, 145, 145, 145, 166, 166, 166, 166, 175, 175, 175, 175, 183, 183, 183, 183, 208, 208, 208, 208, 221, 221, 221, 221, 231, 231, 231, 231, 236, 236, 236, 236, 251, 251, 251, 251, 272, 272, 272, 272, 281, 281, 281, 281, 305, 305, 305, 305, 328, 328, 328, 328, 336, 336, 336, 336, 345, 345, 345, 345, 370, 370, 370, 370, 380, 380, 380, 380, 401, 401, 401, 401, 422, 422, 422, 422, 441, 441, 441, 441, 455, 455, 455, 455, 465, 465, 465, 465, 485, 485, 485, 485, 516, 516, 516, 516, 544, 544, 544, 544, 553, 553, 553, 553, 570, 570, 570, 570, 576, 576, 576, 576, 595, 595, 595, 595, 612, 612, 612, 612, 637, 637, 637, 637, 647, 647, 647, 647, 658, 658, 658, 658, 663, 663, 663, 663, 758, 758, 758, 758, 781, 781, 781, 781, 935, 935, 935, 935, 941, 941, 941, 941, 1200, 1200, 1200, 1200, 1232, 1232, 1232, 1232, 1319, 1319, 1319, 1319, 1376, 1376, 1376, 1376], "q = (0, 1/2, 1/2)": [52, 52, 55, 55, 65, 65, 70, 70, 71, 71, 72, 72, 73, 73, 99, 99, 112, 112, 120, 120, 136, 136, 146, 146, 149, 149, 152, 152, 170, 170, 174, 174, 188, 188, 192, 192, 202, 202, 203, 203, 207, 207, 217, 217, 220, 220, 223, 223, 231, 231, 241, 241, 250, 250, 253, 253, 271, 271, 272, 272, 279, 279, 284, 284, 292, 292, 294, 294, 305, 305, 306, 306, 317, 317, 318, 318, 340, 340, 342, 342, 347, 347, 347, 347, 368, 368, 373, 373, 385, 385, 387, 387, 397, 397, 398, 398, 408, 408, 410, 410, 413, 413, 414, 414, 449, 449, 449, 449, 462, 462, 462, 462, 482, 482, 484, 484, 507, 507, 512, 512, 517, 517, 518, 518, 530, 530, 536, 536, 562, 562, 564, 564, 575, 575, 577, 577, 588, 588, 598, 598, 610, 610, 611, 611, 628, 628, 628, 628, 652, 652, 652, 652, 656, 656, 656, 656, 668, 668, 670, 670, 752, 752, 754, 754, 777, 777, 778, 778, 941, 941, 942, 942, 949, 949, 950, 950, 1220, 1220, 1220, 1220, 1276, 1276, 1281, 1281, 1315, 1315, 1319, 1319, 1352, 1352, 1355, 1355], "q = (1/2, 1/2, 1/2)": [56, 56, 56, 56, 68, 68, 68, 68, 71, 71, 71, 71, 104, 104, 104, 104, 128, 128, 128, 128, 138, 138, 138, 138, 152, 152, 152, 152, 165, 165, 165, 165, 175, 175, 175, 175, 199, 199, 199, 199, 212, 212, 212, 212, 223, 223, 223, 223, 237, 237, 237, 237, 255, 255, 255, 255, 271, 271, 271, 271, 285, 285, 285, 285, 290, 290, 290, 290, 309, 309, 309, 309, 328, 328, 328, 328, 332, 332, 332, 332, 339, 339, 339, 339, 367, 367, 367, 367, 387, 387, 387, 387, 400, 400, 400, 400, 412, 412, 412, 412, 415, 415, 415, 415, 450, 450, 450, 450, 469, 469, 469, 469, 488, 488, 488, 488, 494, 494, 494, 494, 524, 524, 524, 524, 534, 534, 534, 534, 553, 553, 553, 553, 569, 569, 569, 569, 596, 596, 596, 596, 610, 610, 610, 610, 640, 640, 640, 640, 644, 644, 644, 644, 662, 662, 662, 662, 671, 671, 671, 671, 753, 753, 753, 753, 777, 777, 777, 777, 941, 941, 941, 941, 950, 950, 950, 950, 1233, 1233, 1233, 1233, 1254, 1254, 1254, 1254, 1318, 1318, 1318, 1318, 1363, 1363, 1363, 1363], "q = (1/2, 0, 1/2)": [56, 56, 56, 56, 67, 67, 70, 70, 71, 71, 72, 72, 111, 111, 112, 112, 113, 113, 120, 120, 139, 139, 141, 141, 154, 154, 154, 154, 159, 159, 167, 167, 180, 180, 181, 181, 189, 189, 203, 203, 208, 208, 220, 220, 224, 224, 226, 226, 229, 229, 234, 234, 256, 256, 259, 259, 268, 268, 275, 275, 279, 279, 286, 286, 289, 289, 300, 300, 301, 301, 311, 311, 329, 329, 330, 330, 331, 331, 331, 331, 338, 338, 341, 341, 366, 366, 369, 369, 385, 385, 388, 388, 398, 398, 401, 401, 411, 411, 412, 412, 414, 414, 416, 416, 450, 450, 451, 451, 469, 469, 470, 470, 487, 487, 490, 490, 492, 492, 494, 494, 523, 523, 525, 525, 531, 531, 537, 537, 551, 551, 553, 553, 568, 568, 569, 569, 596, 596, 598, 598, 610, 610, 610, 610, 639, 639, 641, 641, 643, 643, 644, 644, 662, 662, 663, 663, 668, 668, 673, 673, 751, 751, 755, 755, 776, 776, 778, 778, 940, 940, 941, 941, 949, 949, 950, 950, 1231, 1231, 1235, 1235, 1252, 1252, 1255, 1255, 1315, 1315, 1322, 1322, 1358, 1358, 1368, 1368]}, "dispersion_cm-1": {"(ζ, 0, 0)": {"ζ = 0": [0, 0, 0, 46, 48, 49, 53, 54, 60, 66, 69, 71, 73, 74, 79, 89, 91, "…", 1330, 1342, 1374, 1387, 1396], "ζ = 1/4*": [26, 37, 49, 50, 52, 57, 61, 63, 68, 69, 71, 74, 78, 80, 90, "…", 1326, 1338, 1372, 1389, 1395], "ζ = 1/2": [50, 50, 51, 51, 52, 52, 64, 64, 66, 66, 74, 74, 87, 87, 103, 103, 110, 110, 117, 117, 125, 125, 125, 125, 143, 143, 148, 148, 164, 164, "…", 1234, 1234, 1313, 1313, 1327, 1327, 1358, 1358, 1393, 1393]}, "(0, ζ, 0)": {"ζ = 0": [0, 0, 0, 46, 48, 49, 53, 53, 60, 66, 69, 71, 73, 74, 77, 89, 97, "…", 1304, 1330, 1342, 1374, 1387], "ζ = 1/4*": [12, 14, 29, 37, 41, 53, 53, 56, 65, 66, 69, 71, 74, 74, 74, "…", 1304, 1332, 1340, 1377, 1386], "ζ = 1/2": [25, 25, 28, 28, 53, 53, 57, 57, 62, 62, 70, 70, 73, 73, 74, 74, 98, 98, 111, 111, 115, 115, 117, 117, 131, 131, 134, 134, 140, 140, "…", 1251, 1251, 1299, 1299, 1304, 1304, 1335, 1335, 1382, 1382]}, "(0, 0, ζ)": {"ζ = 0": [0, 0, 0, 46, 48, 49, 53, 53, 60, 69, 71, 73, 74, 77, 77, 89, 91, 97, "…", 1304, 1330, 1342, 1374, 1396], "ζ = 1/4*": [39, 48, 51, 52, 54, 58, 62, 70, 71, 73, 74, 75, 84, 95, 96, "…", 1327, 1327, 1335, 1367, 1382], "ζ = 1/2": [51, 51, 56, 56, 65, 65, 69, 69, 71, 71, 71, 71, 82, 82, 91, 91, 112, 112, 123, 123, 128, 128, 146, 146, 148, 148, 157, 157, 167, 167, "…", 1282, 1282, 1314, 1314, 1320, 1320, 1350, 1350, 1357, 1357]}}, "density_of_states": {"bin_width_cm-1": 100, "percent_of_modes": [8, 13, 15, 14, 11, 11, 11, 4, 0, 4, 0, 0, 4, 4]}, "mean_frequency_cm-1": 474, "mean_frequency_by_element_cm-1": {"Rb": 71, "Li": 444, "B": 902, "O": 471, "F": 216}, "debye_temperature_of_the_mean_frequency_K": 909, "widest_gap_cm-1": 243, "branch_groups": [{"branches": 160, "range_cm-1": [0, 675], "kinetic_energy_percent": {"Li": 45, "O": 36}}, {"branches": 8, "range_cm-1": [750, 788], "kinetic_energy_percent": {"B": 75, "O": 21}}, {"branches": 8, "range_cm-1": [935, 951], "kinetic_energy_percent": {"O": 97}}, {"branches": 16, "range_cm-1": [1194, 1396], "kinetic_energy_percent": {"B": 72, "O": 27}}], "zero_point_energy_meV_per_atom": 88.2, "vibrational_free_energy_meV_per_atom": {"50 K": 88, "100 K": 87, "200 K": 79, "298 K": 65, "600 K": -10, "1000 K": -161}, "vibrational_entropy_J_per_K_mol_atoms": {"50 K": 1.3, "100 K": 4.2, "200 K": 10.7, "298 K": 16.6, "600 K": 30.2, "1000 K": 41.8}, "isochoric_heat_capacity_J_per_K_mol_atoms": {"50 K": 2.5, "100 K": 6.3, "200 K": 12.7, "298 K": 16.7, "600 K": 21.8, "1000 K": 23.6}, "isochoric_specific_heat_at_298_K_J_per_g_K": 1.01, "mean_on_site_force_constant_N_per_m": {"Rb": 32, "Li": 89, "B": 628, "O": 311, "F": 74}, "rms_displacement_along_one_axis_at_298_K_Å": {"Rb": 0.146, "Li": 0.113, "B": 0.084, "O": 0.101, "F": 0.144}, "rms_displacement_along_one_axis_at_0_K_Å": {"Rb": 0.055, "Li": 0.08, "B": 0.054, "O": 0.061, "F": 0.075}, "rms_displacement_by_axis_at_298_K_Å": {"Rb": {"a": 0.139, "b": 0.134, "c": 0.164}, "Li": {"a": 0.11, "b": 0.121, "c": 0.106}, "B": {"a": 0.077, "b": 0.093, "c": 0.081}, "O": {"a": 0.089, "b": 0.122, "c": 0.089}, "F": {"a": 0.139, "b": 0.097, "c": 0.183}}}, "structure": {"cell": {"a": 8.427, "b": 15.972, "c": 5.08}, "sites": [["Rb", "4c", 0.1245, 0.25, 0.1127], ["Li", "8d", 0.0729, 0.0579, 0.8636], ["Li", "8d", 0.2001, 0.0372, 0.2981], ["Li", "8d", 0.2135, 0.6391, 0.1176], ["B", "8d", 0.0704, 0.587, 0.5946], ["O", "8d", 0.071, 0.1055, 0.5229], ["O", "8d", 0.0776, 0.5713, 0.8642], ["O", "8d", 0.2096, 0.5773, 0.4518], ["F", "4c", 0.3171, 0.25, 0.5907]], "relaxed_in": "r²SCAN", "starting_structure": "a measured one from the Crystallography Open Database"}, "ground_state": {"method": "r²SCAN", "program": "dft", "energy_above_hull_meV_per_atom": 5, "magnetic_order": "none"}, "notes_on_the_results": {"notes": ["The zone's boundary is listed only where a wave doubles the cell. The softest mode there has 37% of its kinetic energy on O, 34% on Rb and 15% on Li, and moves the atoms mostly along c."]}, "run_times": {"this_property": ["r²SCAN single point, 224 runs: from 13 s (64 atoms, 32 k-points) to 2.6 min (128 atoms, 16 k-points) on 16 vCPUs, summing to 2.7 h.", "r²SCAN DFPT permittivity and Born charges with their ground state (64 atoms, 12 k-points, further k-points of its own for the field's response): 35 s on 16 vCPUs (AMD EPYC).", "phonopy, phonon spectrum and thermal properties from given force constants (64 atoms): 14 s on 4 vCPUs (AMD EPYC).", "phonopy, phonon density of states from given force constants (64 atoms): 4 s on 4 vCPUs (AMD EPYC).", "phonopy, phonon dispersion from given force constants (64 atoms): 3 s on 4 vCPUs (AMD EPYC).", "Together these used 43 vCPU-hours."]}}